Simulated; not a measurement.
{"material": "ZrIr₂ on AlGaN₂(000-1)", "family": "contacts to nitride semiconductors", "design": {"semiconductor": "AlGaN2", "face": "(000-1)", "contact": "ZrIr2"}, "name": "ZrIr₂ on AlGaN₂(000-1)", "semiconductor": "AlGaN2", "semiconductor_face": "(000-1)", "contact": "ZrIr2", "contact_structure": "relaxed from COD 1522490", "contact_space_group": "Fd-3m", "spin": "none, so any magnetic order is left out", "terminating_element": null, "segregated_element": null, "method": "Periodic cells of alternating semiconductor and contact, each with two interfaces and its own orientation of the contact, which takes the strain. The learned potential PET-MAD chose each cell's endings and arrangement. Our DFT code then relaxed all but the semiconductor's middle in r²SCAN (PAW, 480 eV). A barrier joins r²SCAN's Fermi level to the bulk's HSE06 band edges through the electrostatic potential in that middle, with spin–orbit coupling in the valence edge. It is the named face's, and the interface energy is the mean of that face's and the opposite one's. The interface energy is against the bulk semiconductor and the strained contact, whose strain energy is the learned potential's, at the chemical potentials given, which are in the middle of any range that is left free, and against the pure element for any added atoms. That with no reservoir has each cell at the potentials that favour it least, of those that the two crystals allow with the difference between the two mixed elements held as given. A relaxation has settled once its forces are under 0.12 eV/Å and the next step promises under 0.03 eV, or once they are under 0.35 eV/Å and two steps have gained under 0.03 eV.", "check_against_measurements": {"summary": "This method failed its comparison with measurements on such contacts. Against published electron barriers of 13 contacts on GaN and AlN, it was 1.16 eV off (root mean square), though studies of n-type and p-type layers differ by more than that among themselves. Within one study, the difference between two contacts was 1.00 eV off, which is worse than the 0.42 eV of predicting none. AlGaN₂, BN, most compounds and interface energies are unchecked. That comparison came before the search was made to favour stoichiometric faces, and a rerun of most of its cases was still worse than predicting none. The calculated gaps of GaN and AlN are 3.15 and 5.61 eV, against a measured 3.43 (Liu et al., MRS Proceedings) and 6.02 (Physical Review B 82, 075208, 2010). So these values are this method's, and aren't known to be a real contact's.", "properties": {}}, "notes": ["with one cell, the barrier is that of the arrangement found, and another search could give a different one", "across this face the ordered alloy is a stack of pure planes, and each face is tried with only three of its four endings, so which parent compound's layer the contact meets, and a surplus of up to a plane, needn't be a preference", "on this polar face the barrier is rough, as the potential's slope in the semiconductor's middle is followed in a straight line to the face", "every interface is clean and at 0 K; the search lets the outer 3 to 4 Å of each crystal mix, which for a reactive metal can take up most or all of the contact, as that may be only 11 Å thick", "the search is short and can miss the lowest arrangement, and the barriers have no image lowering or band bending", "the k-mesh is shifted to leave out the zone's centre, so states at a band's very edge aren't sampled; a negative barrier means that the Fermi level lies in the band, and its size is rough", "VASP supplied the band edges' small steps from the k-mesh to the true extrema, and the spin–orbit shift", "the two mixed elements' chemical potentials differ as the energies of formation of AlN and GaN do, or as nearly as the contact allows", "in choosing the cells, any more or less N than a stoichiometric face has was priced at whichever end of the semiconductor's range of chemical potentials favours it least", "AlGaN₂ is an ordered crystal, which stands for the alloy with equal parts", "the search could add or remove outer atoms, so the element that meets the contact needn't be the one that usually ends this face"], "electron_barrier_eV": 1.8, "hole_barrier_eV": 2.39, "hse06_band_gap_eV": 4.18, "interface_energy_J_per_m2": 1.12, "interface_energy_with_no_reservoir_J_per_m2": 1.84, "values_are": "means over the cells", "cells_without_a_result": 0, "barrier_standard_error_eV": 0.27, "barrier_standard_error_is": "from the 0.27 eV by which such a contact's cells usually scatter", "chemical_potentials_against_the_elements_eV": {"Al": -2.6, "Ga": -0.65, "N": -0.65, "Zr": -1.12, "Ir": -0.56}, "cells": [{"contact_face": "(111)", "contact_strains_percent": [4.3, 4.3], "area_angstrom2": 25.7, "formula": "Al12Ga12Ir13N25Zr8", "electron_barrier_eV": 1.8, "hole_barrier_eV": 2.39, "interface_energy_J_per_m2": 1.12, "rough_electron_barrier_at_the_opposite_face_eV": 1.81, "k_mesh": [6, 6, 1], "largest_force_eV_per_angstrom": 0.115, "relaxation_settled": true, "thickest_mixed_layer_angstrom": 0.0, "contact_atoms": 21, "contact_atoms_over_3.6_angstrom_from_the_semiconductors": 13, "structure_from_the_learned_potential": {"lattice_angstrom": [[4.718, 2.724, 0.0], [-4.718, 2.724, 0.0], [-1.347, 0.964, 35.392]], "species": ["Ir", "Ir", "Ir", "Zr", "Ir", "Zr", "N", "Ga", "N", "Ga", "N", "Ga", "N", "Al", "Al", "Al", "N", "N", "N", "Ga", "Ga", "Ga", "N", "N", "N", "Al", "Al", "Al", "N", "N", "N", "Ga", "Ga", "Ga", "N", "N", "N", "Al", "Al", "Al", "N", "N", "N", "Ga", "Ga", "Ga", "N", "N", "N", "Al", "Al", "Al", "N", "N", "N", "Zr", "Ir", "Zr", "Ir", "Ir", "Ir", "Zr", "Ir", "Zr", "Ir", "Ir", "Ir", "Zr", "Ir", "Zr"], "cartesian_positions_angstrom": [[-0.45, 2.418, -12.663], [1.744, 4.077, -12.573], [-2.6, 4.047, -12.372], [-0.284, 5.315, -11.044], [-1.897, 2.325, -10.339], [1.262, 2.7, -10.159], [-0.458, 3.76, -9.671], [-1.511, 1.02, -8.082], [1.58, 2.687, -7.502], [-0.11, 3.684, -7.757], [4.699, 2.785, -7.258], [-3.098, 3.44, -8.059], [-1.596, 2.705, -7.13], [-1.585, 2.712, -5.295], [-0.001, 0.028, -5.366], [1.592, 2.706, -5.458], [-3.152, 3.65, -4.805], [-1.589, 0.886, -4.805], [0.025, 3.63, -4.845], [-3.145, 3.632, -2.846], [-1.573, 0.908, -2.846], [0.0, 3.632, -2.846], [-1.573, 2.724, -2.178], [0.0, 0.0, -2.178], [1.573, 2.724, -2.178], [-1.573, 2.724, -0.286], [0.0, 0.0, -0.286], [1.573, 2.724, -0.286], [-3.145, 3.632, 0.286], [-1.573, 0.908, 0.286], [0.0, 3.632, 0.286], [-3.145, 3.632, 2.252], [-1.573, 0.908, 2.252], [0.0, 3.632, 2.252], [-1.573, 2.724, 2.919], [0.0, 0.0, 2.919], [1.573, 2.724, 2.919], [-1.574, 2.722, 4.809], [-0.0, 0.003, 4.808], [1.577, 2.724, 4.812], [-3.146, 3.63, 5.395], [-1.571, 0.909, 5.401], [-0.001, 3.633, 5.377], [-0.004, 3.638, 7.32], [-3.146, 3.627, 7.352], [-1.566, 0.911, 7.365], [1.555, 2.731, 8.003], [-1.558, 2.737, 8.027], [0.003, 5.432, 8.033], [1.534, 2.714, 9.87], [-1.554, 2.748, 9.915], [0.003, 5.432, 9.926], [3.133, 3.628, 10.403], [1.569, 0.912, 10.409], [0.014, 3.64, 10.645], [2.68, 3.706, 12.449], [-3.011, 3.632, 12.482], [-0.397, 3.676, 12.903], [-0.238, 0.791, 14.361], [1.901, 2.389, 14.716], [-2.512, 2.404, 14.835], [-0.215, 3.642, 16.153], [-1.457, 0.789, 16.682], [1.346, 0.938, 17.18], [1.277, 3.501, 18.499], [-1.276, 2.423, 18.739], [3.792, 2.39, 18.956], [1.349, 0.859, 20.323], [0.066, 3.402, 20.783], [2.944, 3.61, 21.24]]}, "structure_relaxed_in_r2scan": {"lattice_angstrom": [[4.718, 2.724, 0.0], [-4.718, 2.724, 0.0], [-1.38, 0.973, 35.353]], "species": ["Ir", "Ir", "Ir", "Zr", "Ir", "Zr", "N", "Ga", "N", "Ga", "N", "Ga", "N", "Al", "Al", "Al", "N", "N", "N", "Ga", "Ga", "Ga", "N", "N", "N", "Al", "Al", "Al", "N", "N", "N", "Ga", "Ga", "Ga", "N", "N", "N", "Al", "Al", "Al", "N", "N", "N", "Ga", "Ga", "Ga", "N", "N", "N", "Al", "Al", "Al", "N", "N", "N", "Zr", "Ir", "Zr", "Ir", "Ir", "Ir", "Zr", "Ir", "Zr", "Ir", "Ir", "Ir", "Zr", "Ir", "Zr"], "cartesian_positions_angstrom": [[-0.457, 2.424, -12.709], [1.726, 4.051, -12.6], [-2.621, 4.061, -12.366], [-0.232, 5.352, -11.031], [-1.884, 2.312, -10.369], [1.304, 2.732, -10.13], [-0.426, 3.774, -9.7], [-1.511, 1.02, -8.088], [1.57, 2.689, -7.5], [-0.118, 3.688, -7.778], [4.695, 2.777, -7.243], [-3.116, 3.435, -8.071], [-1.6, 2.709, -7.139], [-1.586, 2.713, -5.308], [-0.002, 0.023, -5.367], [1.586, 2.706, -5.465], [-3.152, 3.65, -4.798], [-1.59, 0.888, -4.801], [0.022, 3.63, -4.83], [-3.145, 3.632, -2.846], [-1.573, 0.908, -2.846], [0.0, 3.632, -2.846], [-1.573, 2.724, -2.178], [0.0, 0.0, -2.178], [1.573, 2.724, -2.178], [-1.573, 2.724, -0.286], [0.0, 0.0, -0.286], [1.573, 2.724, -0.286], [-3.145, 3.632, 0.286], [-1.573, 0.908, 0.286], [0.0, 3.632, 0.286], [-3.145, 3.632, 2.252], [-1.573, 0.908, 2.252], [0.0, 3.632, 2.252], [-1.573, 2.724, 2.919], [0.0, 0.0, 2.919], [1.573, 2.724, 2.919], [-1.573, 2.723, 4.812], [0.002, 0.004, 4.811], [1.577, 2.723, 4.814], [-3.143, 3.631, 5.396], [-1.569, 0.909, 5.397], [0.001, 3.634, 5.376], [-0.0, 3.638, 7.325], [-3.14, 3.627, 7.362], [-1.564, 0.911, 7.366], [1.56, 2.733, 7.999], [-1.551, 2.733, 8.021], [0.005, 5.435, 8.028], [1.548, 2.718, 9.878], [-1.556, 2.745, 9.92], [0.003, 5.439, 9.93], [3.136, 3.63, 10.421], [1.577, 0.916, 10.394], [0.02, 3.642, 10.635], [2.685, 3.694, 12.488], [-2.934, 3.647, 12.473], [-0.376, 3.658, 12.834], [-0.213, 0.812, 14.337], [1.906, 2.361, 14.723], [-2.576, 2.38, 14.814], [-0.225, 3.646, 16.099], [-1.445, 0.8, 16.646], [1.315, 0.942, 17.16], [1.256, 3.528, 18.461], [-1.307, 2.415, 18.69], [3.76, 2.358, 18.877], [1.292, 0.871, 20.312], [0.041, 3.364, 20.719], [2.91, 3.604, 21.204]]}}], "notes_on_the_results": {"notes": ["the search could add or remove atoms at the chemical potentials given, as if from a reservoir, and the interface energy includes what that gained; had the two crystals been their only source, with pure elements left over or the alloy's proportions shifted, the same cells would give 1.84 J/m², or less if those elements reacted in turn"]}, "run_times": ["structure search with the learned potential PET-MAD (70 atoms): 715 s on 16 vCPUs (AMD EPYC).", "r²SCAN relaxation in our DFT code (70 atoms): 89 s on 16 vCPUs (AMD EPYC).", "r²SCAN single point in our DFT code (70 atoms): 129 s on 16 vCPUs (AMD EPYC)."]}